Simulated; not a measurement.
{"formula": "LaZnAl", "space_group": "Ima2", "property": "Bader charges", "method": {"name": "r²SCAN, with Bader's analysis of the density", "program": "our DFT code", "known_error": "In our tests on over 100 crystals, our DFT code's and VASP's mean charges of an element differed by 0.01 e in the median, and by about 0.3 e at most, in perchlorates, where our DFT code's match a calculation with all the electrons."}, "notes": ["A Bader charge is not an oxidation state: in a salt it's usually smaller, and in an alloy it also counts how the atoms share the space.", "Our own script averages the atoms' charges, and gives any maximum of the density on a bond between two like atoms of a non-metal or metalloid to those atoms.", "Electrons between the atoms, as in an electride, count as an atom's unless the density has a maximum there."], "caution": "The crystal's structure or ground state is in some doubt; see the notes after the results.", "values": {"mean_charges_e": {"La": 1.26, "Zn": -0.78, "Al": -0.48}, "mean_basin_volumes_Å3": {"La": 24.5, "Zn": 22.2, "Al": 22.5}}, "structure": {"cell": {"a": 4.711, "b": 7.584, "c": 7.746}, "sites": [["La", "4b", 0.25, 0.2074, 0], ["Zn", "4b", 0.25, 0.5848, 0.1827], ["Al", "4b", 0.25, 0.5902, 0.8068]], "relaxed_in": "r²SCAN", "starting_structure": "a calculated one from the Alexandria database"}, "ground_state": {"method": "r²SCAN", "program": "our DFT code", "energy_above_hull_meV_per_atom": 8, "magnetic_order": "none"}, "notes_on_the_results": {"notes": ["The remaining notes are on the crystal's structure and ground state.", "Another structure of this formula, one from the Materials Project in space group C2/m, lies 5 meV per atom below the crystal."]}, "run_times": {"this_property": ["Our DFT code, r²SCAN single point with Bader charges (6 atoms, 768 k-points): 49 s on 4 vCPUs (Intel Xeon)."]}}